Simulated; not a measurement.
{"formula": "CaAgAu", "space_group": "Imm2", "property": "Mössbauer parameters", "of": {"nucleus": "197Au"}, "method": {"name": "r²SCAN", "program": "dft", "known_error": "Those of linear gold(I) were 11 to 38% too small, and those of square-planar gold(III) up to 1.9 mm/s off, most of all where the measured one is near zero."}, "notes": ["Spin–orbit coupling is left out, which can move the gradients at and beside Au. In our tests it moved some heavy elements' by next to nothing, and Bi's in Bi₂Se₃ by over half.", "The line was fitted to shifts from −1.47 to +2.45 mm/s, so one outside that range may be further off."], "caution": "The crystal's structure or ground state is in some doubt; see the notes after the results.", "structure": {"cell": {"a": 4.663, "b": 7.153, "c": 8.127}, "sites": [["Ca", "2a", 0, 0, 0], ["Ca", "2b", 0, 0.5, 0.0857], ["Ag", "4d", 0, 0.2008, 0.3779], ["Au", "4d", 0, 0.2904, 0.7036]], "relaxed_in": "r²SCAN", "starting_structure": "a calculated one from the Open Quantum Materials Database"}, "values": {"sites": {"Au": {"isomer_shift_mm_per_s": null, "quadrupole_splitting_mm_per_s": 1.68, "Vzz_1e21_V_per_m2": 15.7, "asymmetry": 0.25, "Vzz_axis": "at 90° to its shortest bond (to Ag)"}}}, "ground_state": {"method": "r²SCAN", "program": "dft", "energy_above_hull_meV_per_atom": 31, "magnetic_order": "none"}, "notes_on_the_results": {"notes": ["The parameters are for atoms at rest. Velocities are for the γ ray of 77.3 keV. The splitting has the sign of eQVzz, for the ground level's tabulated quadrupole moment Q of +547 mb (Stone, IAEA, INDC(NDS)-0833, 2021).", "At Au the isomer shift comes out as +4.89 mm/s.", "By Löwdin's projections in the DFT code, Au's d orbitals hold 9.76 electrons, and dxy + dx²−y² − (dxz + dyz)/2 − dz² is −0.01, with z along the axis of Vzz. These counts move charge from anions to cations, so they compare only between sites with like neighbours, and to about 0.03 electron. A positive imbalance makes Vzz more positive, but uneven p orbitals, which aren't counted, often outweigh it.", "The isomer shift is against a source in Pt, from the density at the nucleus by a straight line that is fitted to the measured shifts of 12 sites. It misses those by nearly a fifth of their range, so the shift isn't given as a value.", "The remaining notes are on the crystal's structure and ground state.", "The crystal lies 31 meV per atom above another structure of this formula, one built by analogy with a form of CaAuCd, in space group Pnma."]}, "run_times": {"this_property": ["r²SCAN single point with electric field gradients (6 atoms, 3,000 k-points): 2.3 min on 4 vCPUs (Intel Xeon).", "r²SCAN single point with electric field gradients on a coarser k-mesh as a check (6 atoms, 1,440 k-points): 33 s on 4 vCPUs (Intel Xeon).", "r²SCAN single point (6 atoms, 648 k-points): 44 s on 4 vCPUs (Intel Xeon).", "Together these used 14 vCPU-minutes."]}}